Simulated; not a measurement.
{"subject": "A step of wet etching: the Ge–S bond of Ge(OH)₃–SGeH₃, attacked in water by H₂O₂, keeping its O–O bond, with 3 further water molecules", "context": "The cluster is a free molecule that stands for one site of sulfur-passivated germanium, with no lattice to hold it. The etchant is met in peroxide baths. Clusters and etchants are crossed systematically, so this needn't be a workable etch, and one step's rate isn't a film's etch rate.", "cluster_smiles": "[OH][Ge:1]([OH])([OH])[S:2][GeH3]", "etchant_smiles": "[OH:3]O", "numbered_atoms": "1 is the centre, 2 leaves it, and 3 or an atom like it attacks. Protons on N, O, S and halogens are free to move, so the names are of the starting forms.", "total_charge": 0, "method": {"search": "A learned potential (OrbMol-v2), with a correction for the solvent that we fitted to DFT, searched at random for the complexes, intermediates and saddles, with protons passing directly or by way of the other molecules. It kept only paths on which the named etchant breaks the named bond, though a water may bind the centre too, and which leave the cluster's other bonds whole. So an attack by another of the molecules, on another bond or on a capping group may be faster. Most of that search ran on a quicker network that we taught to copy the potential, which then refined the lowest. All structures are closed shells, so no path by way of radicals, or of the solid's own electrons and holes, was searched.", "structures_and_vibrations": "B3LYP-D4 in PySCF, in a C-PCM continuum of water with SMD's radii (but at least 2 Å for metals), then converged the lowest candidates, followed each saddle downhill to both its ends by relaxations in short steps, and gave the vibrations, by differences of its forces. Its basis is def2-SVP on H to F, and def2-TZVP on heavier atoms without the main groups' f functions, with diffuse functions on N, chalcogens and halogens. Every structure, vibration and energy here is from DFT or beyond. ", "energies": "Final energies are single points by PySCF, in the def2-TZVPD basis with density fitting, in SMD's continuum of water at 25 °C, with SMD18's radii for Br and I and at least 2 Å for each metal. Elements past Kr have def2's scalar-relativistic core potentials, and there is no other relativity, no spin–orbit coupling and no counterpoise correction. The second continuum is C-PCM, with 1.2 times the van der Waals radii (1.32 Å for H, and at least 2.4 Å for metals) and no surface tensions. The values in a vacuum are on the same structures. There most ions with two or more negative charges don't bind their last electrons, which only the basis holds in. CCSD(T) is a composite estimate of its basis limit in a vacuum, with ωB97M-V's solvation energy added: Hartree–Fock in quadruple zeta, MP2's correlation extrapolated from triple and quadruple zeta (both by PySCF), and Psi4's DLPNO-CCSD(T) less its local MP2 in triple zeta, with its normal cut-offs, but for a tight one on pairs and looser ones on triples. The bases are jun-cc-pV(n+d)Z for H, B to F and Al to Cl, cc-pwCVnZ for the d block, and aug-cc-pwCVnZ less its highest diffuse shell for the heavier p block, with core potentials from Cu on. The d block's outer cores and the heavier p block's d shells are correlated, and other cores are frozen. On 14 small reactions of ours, the local approximation was 0.014 eV (0.6% of their mean size) from canonical CCSD(T) on average, and at most 0.04 eV (3%), and bound every complex a little too weakly.", "charges_and_bond_orders": "Charges, Wiberg's bond orders (both in intrinsic atomic orbitals) and frontier levels are ωB97M-V's in SMD. Atoms are numbered by their lines in that point's own structure, and angles are in degrees.", "free_energies": "A free energy adds to each method's energy the zero-point and thermal terms of a rigid rotor and harmonic oscillator, with Grimme's free-rotor entropy for soft modes, at 1 mol/L. Each state is the lowest arrangement that was found for it, with no symmetry number or entropy of conformers, so values are for one bond. Changes of conformer and of hydrogen bonds, the moves of protons away from an intermediate's centre or within the reactants' and products' complexes, and a metal's uptake of water are all taken to be fast.", "barriers_and_rates": "The barrier is the largest rise in free energy along the path, from the separate reactants, their complex, or any intermediate that is reached before that rise's top. B3LYP-D4, with estimated thermal terms, judges which minima off the path are so reached. But where such a minimum seemed deep enough to raise the barrier, and its way in lay within about 30 kJ/mol of that top, ωB97M-V at 25 °C settles it for all methods. Every method's barrier is along the path that is lowest by ωB97M-V, which needn't be its own lowest. Rates are Eyring's, with no tunnelling or recrossing. The continuum is that of pure water at 25 °C at every temperature, which is a rough stand-in for a hot or concentrated bath, and its own entropy is counted in the energy. Bringing molecules together costs a gas's entropy here, so a barrier from the separate reactants probably grows too fast with temperature, by roughly 15 kJ/mol in 100 K, and these rates give no reliable activation energy."}, "known_errors": "These calculations missed their check against measurements, in every method. On 31 measured rates of molecules in water, ωB97M-V's barriers are 13 kJ/mol (17%) off on average, which is over a hundredfold in rate. It orders 49 of 53 clearly different pairs of molecules' rates rightly, but its differences are about as far off as the measured ones are large. Against 19 etch rates of Si, Ge and their compounds, each taken as one site's barrier, it's 27 kJ/mol (30%) off, and orders only 16 of 21 clear pairs rightly, so it doesn't predict selectivities. Its 22 activation energies are 30 kJ/mol (51%) too low on average. No molecule tested an oxidation, fluoride's attack on Si, or any bond of Si or Ge but Si–O, and nothing tested HfO₂, ZrO₂, a low-k film or any III–V compound but AlN. In our own tests, three new searches in place of the one, with an earlier and less thorough way of following them up, moved 102 barriers by 4 kJ/mol (6%) on average, 13 of them by over 10, and by at most 26. Converging and vibrating the structures again in a triple-zeta basis on every atom moved 21 smaller cases' barriers by 1.2 kJ/mol (1.4%) on average, and by at most 4. The forces leave out the grid's response. Adding it, on a finer grid, moved 34 structures' free energies by 0.3 kJ/mol on average (0.4% of a typical barrier), and by at most 3.", "separate_reactants": {"about": "The zero of every level is the cluster alone at 1 mol/L, and the etchant together with its waters at 1 mol/L, each in the continuum.", "cluster": {"centre": "Ge2", "centre's_charge": 1.52, "centre's_neighbours": [{"atoms": "Ge2–S5", "group": "S(Ge), which leaves", "length_ang": 2.2, "bond_order": 0.97, "charge": -0.47, "hydrogen_bonds_accepted": 0}, {"atoms": "Ge2–O1", "group": "OH", "length_ang": 1.785, "bond_order": 0.76, "charge": -0.87, "hydrogen_bonds_accepted": 0, "angle_from_the_leaving_atom": 116}, {"atoms": "Ge2–O3", "group": "OH", "length_ang": 1.785, "bond_order": 0.76, "charge": -0.87, "hydrogen_bonds_accepted": 0, "angle_from_the_leaving_atom": 117}, {"atoms": "Ge2–O4", "group": "OH", "length_ang": 1.79, "bond_order": 0.77, "charge": -0.87, "hydrogen_bonds_accepted": 0, "angle_from_the_leaving_atom": 103}], "highest_filled_eV": -9.666, "lowest_empty_eV": 0.459}, "etchant_with_its_waters": {"molecules": "H₂O₂ + 3 H₂O", "highest_filled_eV": -10.452}}, "mechanism": "associative: the centre takes a new group, and the bond breaks afterwards", "lowest_path_found": [{"point": "the reactants' complex", "molecules": "Ge₂H₆SO₃ + H₂O₂ + 3 H₂O", "free_energy_at_25_C_kJ_per_mol": {"ωB97M-V": 18.2, "PBE0-D3(BJ)": 13.8, "r²SCAN-D4": 12.2, "LC-ωPBE-D3(BJ)": 20.3, "ωB97M-V in C-PCM": 18.5}, "energy_without_thermal_terms_by_ωB97M-V_kJ_per_mol": -46.8, "centre": "Ge2", "centre's_charge": 1.5, "centre's_neighbours": [{"atoms": "Ge2–S5", "group": "S(Ge), which leaves", "length_ang": 2.201, "bond_order": 0.98, "charge": -0.46, "hydrogen_bonds_accepted": 0}, {"atoms": "Ge2–O1", "group": "OH", "length_ang": 1.777, "bond_order": 0.79, "charge": -0.88, "hydrogen_bonds_accepted": 0, "angle_from_the_leaving_atom": 112}, {"atoms": "Ge2–O3", "group": "OH", "length_ang": 1.791, "bond_order": 0.75, "charge": -0.85, "hydrogen_bonds_accepted": 1, "angle_from_the_leaving_atom": 111}, {"atoms": "Ge2–O4", "group": "OH", "length_ang": 1.793, "bond_order": 0.73, "charge": -0.85, "hydrogen_bonds_accepted": 1, "angle_from_the_leaving_atom": 113}]}, {"point": "saddle 1", "what": "Between the two ends of its descents, Ge2–O8 forms, H19 moves from O8 to O11 and H24 moves from O11 to O9.", "unstable_mode_per_cm": "575i", "that_mode_mostly_changes": ["O11–H24", "O9–H24"], "free_energy_at_25_C_kJ_per_mol": {"ωB97M-V": 72.9, "PBE0-D3(BJ)": 67.8, "r²SCAN-D4": 49.9, "LC-ωPBE-D3(BJ)": 75.4, "ωB97M-V in C-PCM": 68.5}, "energy_without_thermal_terms_by_ωB97M-V_kJ_per_mol": 15.2, "centre": "Ge2", "centre's_charge": 1.48, "centre's_neighbours": [{"atoms": "Ge2–S5", "group": "S(Ge), which leaves", "length_ang": 2.25, "bond_order": 0.88, "charge": -0.5, "hydrogen_bonds_accepted": 0}, {"atoms": "Ge2–O1", "group": "OH", "length_ang": 1.831, "bond_order": 0.67, "charge": -0.83, "hydrogen_bonds_accepted": 1, "angle_from_the_leaving_atom": 121}, {"atoms": "Ge2–O3", "group": "OH", "length_ang": 1.885, "bond_order": 0.59, "charge": -0.88, "hydrogen_bonds_accepted": 1, "angle_from_the_leaving_atom": 94}, {"atoms": "Ge2–O4", "group": "OH", "length_ang": 1.822, "bond_order": 0.69, "charge": -0.88, "hydrogen_bonds_accepted": 0, "angle_from_the_leaving_atom": 122}, {"atoms": "Ge2–O8", "group": "O(O)", "length_ang": 1.977, "bond_order": 0.46, "charge": -0.49, "hydrogen_bonds_accepted": 1, "angle_from_the_leaving_atom": 88}], "other_changing_bonds": [{"atoms": "O8–H19", "length_ang": 1.538, "bond_order": 0.18}, {"atoms": "O9–H24", "length_ang": 1.194, "bond_order": 0.43}, {"atoms": "O11–H19", "length_ang": 1.026, "bond_order": 0.66}, {"atoms": "O11–H24", "length_ang": 1.222, "bond_order": 0.41}]}, {"point": "intermediate 1", "what": "an adduct", "molecules": "Ge₂H₇SO₅⁻ + H₃O⁺ + 2 H₂O", "free_energy_at_25_C_kJ_per_mol": {"ωB97M-V": 63.3, "PBE0-D3(BJ)": 57.0, "r²SCAN-D4": 42.3, "LC-ωPBE-D3(BJ)": 67.1, "ωB97M-V in C-PCM": 57.7}, "energy_without_thermal_terms_by_ωB97M-V_kJ_per_mol": -7.0, "centre": "Ge2", "centre's_charge": 1.48, "centre's_neighbours": [{"atoms": "Ge2–S5", "group": "S(Ge), which leaves", "length_ang": 2.249, "bond_order": 0.89, "charge": -0.5, "hydrogen_bonds_accepted": 0}, {"atoms": "Ge2–O1", "group": "OH", "length_ang": 1.917, "bond_order": 0.53, "charge": -0.82, "hydrogen_bonds_accepted": 1, "angle_from_the_leaving_atom": 92}, {"atoms": "Ge2–O3", "group": "OH", "length_ang": 1.832, "bond_order": 0.67, "charge": -0.84, "hydrogen_bonds_accepted": 1, "angle_from_the_leaving_atom": 118}, {"atoms": "Ge2–O4", "group": "OH", "length_ang": 1.822, "bond_order": 0.69, "charge": -0.84, "hydrogen_bonds_accepted": 1, "angle_from_the_leaving_atom": 119}, {"atoms": "Ge2–O8", "group": "O(O)", "length_ang": 1.967, "bond_order": 0.5, "charge": -0.55, "hydrogen_bonds_accepted": 0, "angle_from_the_leaving_atom": 97}]}, {"point": "saddle 2", "what": "Between the two ends of its descents, H24 moves from O11 to S5.", "unstable_mode_per_cm": "331i", "that_mode_mostly_changes": ["O11–H24", "S5–H24"], "free_energy_at_25_C_kJ_per_mol": {"ωB97M-V": 105.2, "PBE0-D3(BJ)": 97.5, "r²SCAN-D4": 82.0, "LC-ωPBE-D3(BJ)": 104.8, "ωB97M-V in C-PCM": 97.5}, "energy_without_thermal_terms_by_ωB97M-V_kJ_per_mol": 49.9, "centre": "Ge2", "centre's_charge": 1.59, "centre's_neighbours": [{"atoms": "Ge2–S5", "group": "SH(Ge), which leaves", "length_ang": 2.454, "bond_order": 0.56, "charge": -0.3, "hydrogen_bonds_accepted": 0}, {"atoms": "Ge2–O1", "group": "OH", "length_ang": 1.813, "bond_order": 0.71, "charge": -0.84, "hydrogen_bonds_accepted": 1, "angle_from_the_leaving_atom": 87}, {"atoms": "Ge2–O3", "group": "OH", "length_ang": 1.805, "bond_order": 0.73, "charge": -0.87, "hydrogen_bonds_accepted": 0, "angle_from_the_leaving_atom": 86}, {"atoms": "Ge2–O4", "group": "OH", "length_ang": 1.816, "bond_order": 0.69, "charge": -0.83, "hydrogen_bonds_accepted": 1, "angle_from_the_leaving_atom": 91}, {"atoms": "Ge2–O8", "group": "O(O)", "length_ang": 1.919, "bond_order": 0.55, "charge": -0.55, "hydrogen_bonds_accepted": 0, "angle_from_the_leaving_atom": 174}], "other_changing_bonds": [{"atoms": "S5–H24", "length_ang": 1.486, "bond_order": 0.69}, {"atoms": "O11–H24", "length_ang": 1.449, "bond_order": 0.24}]}, {"point": "intermediate 2", "what": "an adduct", "molecules": "Ge₂H₈SO₅ + 3 H₂O", "free_energy_at_25_C_kJ_per_mol": {"ωB97M-V": 80.9, "PBE0-D3(BJ)": 90.2, "r²SCAN-D4": 75.6, "LC-ωPBE-D3(BJ)": 87.2, "ωB97M-V in C-PCM": 76.8}, "energy_without_thermal_terms_by_ωB97M-V_kJ_per_mol": 33.4, "centre": "Ge2", "centre's_charge": 1.66, "centre's_neighbours": [{"atoms": "Ge2–S5", "group": "SH(Ge), which leaves", "length_ang": 2.698, "bond_order": 0.34, "charge": -0.22, "hydrogen_bonds_accepted": 0}, {"atoms": "Ge2–O1", "group": "OH", "length_ang": 1.798, "bond_order": 0.72, "charge": -0.83, "hydrogen_bonds_accepted": 1, "angle_from_the_leaving_atom": 84}, {"atoms": "Ge2–O3", "group": "OH", "length_ang": 1.79, "bond_order": 0.75, "charge": -0.86, "hydrogen_bonds_accepted": 0, "angle_from_the_leaving_atom": 80}, {"atoms": "Ge2–O4", "group": "OH", "length_ang": 1.779, "bond_order": 0.78, "charge": -0.88, "hydrogen_bonds_accepted": 0, "angle_from_the_leaving_atom": 81}, {"atoms": "Ge2–O8", "group": "O(O)", "length_ang": 1.874, "bond_order": 0.59, "charge": -0.51, "hydrogen_bonds_accepted": 1, "angle_from_the_leaving_atom": 173}], "imaginary_modes_counted_as_real_per_cm": ["25i"]}, {"point": "saddle 3", "what": "Between the two ends of its descents, Ge2–S5 breaks.", "unstable_mode_per_cm": "79i", "that_mode_mostly_changes": ["Ge2–S5"], "free_energy_at_25_C_kJ_per_mol": {"ωB97M-V": 84.0, "PBE0-D3(BJ)": 91.9, "r²SCAN-D4": 79.7, "LC-ωPBE-D3(BJ)": 89.5, "ωB97M-V in C-PCM": 77.9}, "energy_without_thermal_terms_by_ωB97M-V_kJ_per_mol": 35.5, "centre": "Ge2", "centre's_charge": 1.7, "centre's_neighbours": [{"atoms": "Ge2–S5", "group": "SH(Ge), which leaves", "length_ang": 2.872, "bond_order": 0.24, "charge": -0.29, "hydrogen_bonds_accepted": 0}, {"atoms": "Ge2–O1", "group": "OH", "length_ang": 1.774, "bond_order": 0.79, "charge": -0.88, "hydrogen_bonds_accepted": 0, "angle_from_the_leaving_atom": 78}, {"atoms": "Ge2–O3", "group": "OH", "length_ang": 1.785, "bond_order": 0.76, "charge": -0.86, "hydrogen_bonds_accepted": 0, "angle_from_the_leaving_atom": 78}, {"atoms": "Ge2–O4", "group": "OH", "length_ang": 1.794, "bond_order": 0.72, "charge": -0.82, "hydrogen_bonds_accepted": 1, "angle_from_the_leaving_atom": 82}, {"atoms": "Ge2–O8", "group": "O(O)", "length_ang": 1.852, "bond_order": 0.63, "charge": -0.54, "hydrogen_bonds_accepted": 0, "angle_from_the_leaving_atom": 174}]}, {"point": "the products' complex", "molecules": "GeH₄O₅ + GeH₄S + 3 H₂O", "free_energy_at_25_C_kJ_per_mol": {"ωB97M-V": 52.1, "PBE0-D3(BJ)": 53.3, "r²SCAN-D4": 44.9, "LC-ωPBE-D3(BJ)": 54.6, "ωB97M-V in C-PCM": 49.7}, "energy_without_thermal_terms_by_ωB97M-V_kJ_per_mol": 1.1, "centre": "Ge2", "centre's_charge": 1.78, "centre's_neighbours": [{"atoms": "Ge2–S5", "group": "SH(Ge), which leaves", "length_ang": 4.329, "bond_order": 0, "charge": -0.34, "hydrogen_bonds_accepted": 1}, {"atoms": "Ge2–O1", "group": "OH", "length_ang": 1.754, "bond_order": 0.84, "charge": -0.87, "hydrogen_bonds_accepted": 0}, {"atoms": "Ge2–O3", "group": "OH", "length_ang": 1.769, "bond_order": 0.8, "charge": -0.85, "hydrogen_bonds_accepted": 0}, {"atoms": "Ge2–O4", "group": "OH", "length_ang": 1.779, "bond_order": 0.75, "charge": -0.84, "hydrogen_bonds_accepted": 1}, {"atoms": "Ge2–O8", "group": "O(O)", "length_ang": 1.815, "bond_order": 0.68, "charge": -0.53, "hydrogen_bonds_accepted": 0}], "imaginary_modes_counted_as_real_per_cm": ["25i"]}], "barrier": {"at_25_C_kJ_per_mol": {"ωB97M-V": 105.2, "PBE0-D3(BJ)": 97.5, "r²SCAN-D4": 82.0, "LC-ωPBE-D3(BJ)": 104.8, "ωB97M-V in C-PCM": 97.5}, "range_over_the_methods_kJ_per_mol": 23.2, "that_range_as_percent_of_ωB97M-V's_barrier": 22, "by_ωB97M-V_it_runs": "from the separate reactants to saddle 2", "its_parts_by_ωB97M-V_kJ_per_mol": {"energy_in_a_vacuum": -25.8, "the_continuum": 75.8, "zero_point_energy": -2.7, "thermal_enthalpy": -3.3, "minus_T_times_entropy": 61.3}, "the_same_rise_by_the_structures'_B3LYP-D4_kJ_per_mol": 101.2}, "rates": [{"celsius": 25, "barrier_by_ωB97M-V_kJ_per_mol": 105.2, "log10_of_the_rate_per_second_with_1_mol_per_L_of_etchant": {"ωB97M-V": -5.6, "PBE0-D3(BJ)": -4.3, "r²SCAN-D4": -1.6, "LC-ωPBE-D3(BJ)": -5.6, "ωB97M-V in C-PCM": -4.3}, "log10_of_the_dilute_rate_constant_from_the_separate_reactants_by_ωB97M-V_L_per_mol_s": -5.6}, {"celsius": 80, "barrier_by_ωB97M-V_kJ_per_mol": 117.0, "log10_of_the_rate_per_second_with_1_mol_per_L_of_etchant": {"ωB97M-V": -4.4, "PBE0-D3(BJ)": -3.3, "r²SCAN-D4": -1.0, "LC-ωPBE-D3(BJ)": -4.4, "ωB97M-V in C-PCM": -3.3}}], "another_path": {"mechanism": "associative: the centre takes a new group, and the bond breaks afterwards", "points": ["the reactants' complex", "saddle 1", "intermediate 1", {"point": "saddle 4", "what": "Between the two ends of its descents, Ge2–S5 breaks.", "unstable_mode_per_cm": "31i", "that_mode_mostly_changes": ["Ge2–S5"], "free_energy_at_25_C_kJ_per_mol": {"ωB97M-V": 107.4, "PBE0-D3(BJ)": 96.8, "r²SCAN-D4": 86.5, "LC-ωPBE-D3(BJ)": 110.7, "ωB97M-V in C-PCM": 110.0}, "energy_without_thermal_terms_by_ωB97M-V_kJ_per_mol": 36.2, "centre": "Ge2", "centre's_charge": 1.74, "centre's_neighbours": [{"atoms": "Ge2–S5", "group": "S(Ge), which leaves", "length_ang": 3.257, "bond_order": 0.12, "charge": -0.8, "hydrogen_bonds_accepted": 2}, {"atoms": "Ge2–O1", "group": "OH", "length_ang": 1.768, "bond_order": 0.81, "charge": -0.84, "hydrogen_bonds_accepted": 0, "angle_from_the_leaving_atom": 82}, {"atoms": "Ge2–O3", "group": "OH", "length_ang": 1.786, "bond_order": 0.75, "charge": -0.82, "hydrogen_bonds_accepted": 1, "angle_from_the_leaving_atom": 70}, {"atoms": "Ge2–O4", "group": "OH", "length_ang": 1.779, "bond_order": 0.76, "charge": -0.83, "hydrogen_bonds_accepted": 1, "angle_from_the_leaving_atom": 169}, {"atoms": "Ge2–O8", "group": "O(O)", "length_ang": 1.83, "bond_order": 0.67, "charge": -0.49, "hydrogen_bonds_accepted": 1, "angle_from_the_leaving_atom": 79}]}, "the products' complex"], "barrier_at_25_C_kJ_per_mol": {"ωB97M-V": 107.4, "PBE0-D3(BJ)": 96.8, "r²SCAN-D4": 86.5, "LC-ωPBE-D3(BJ)": 110.7, "ωB97M-V in C-PCM": 110.0}}, "net_reaction": {"about": "That bond's reaction with the neutral reagent, between separate molecules in the continuum with no explicit water, each at 1 mol/L but for water, which is pure. Against eight measured equilibria, ωB97M-V's net reactions are 28 kJ/mol (109%) too favourable for the four in which HF replaces a borate's OH, and 6 (47%) off on average for the rest.", "smiles": "OO + [OH][Ge]([OH])([OH])[S][GeH3] >> O[O][Ge]([OH])([OH])[OH] + [SH][GeH3]", "free_energy_at_25_C_kJ_per_mol": {"ωB97M-V": 23.3, "PBE0-D3(BJ)": 31.0, "r²SCAN-D4": 21.0, "LC-ωPBE-D3(BJ)": 27.5, "CCSD(T)": 23.1, "ωB97M-V in C-PCM": 18.7}, "energy_without_thermal_terms_by_ωB97M-V_kJ_per_mol": 37.0}, "other_saddles_or_held_points": {"about": "These are the structures' own B3LYP-D4 energies, with no thermal terms, above the reactants' complex. None is on the paths above.", "list": [{"between": ["intermediate 1", "an adduct"], "is_a_saddle": true, "energy_kJ_per_mol": 63.1, "changing_bonds_ang": ["O–H 1.17", "O–H 1.25"]}, {"between": ["the products' complex", "an adduct"], "is_a_saddle": true, "energy_kJ_per_mol": 99.3, "changing_bonds_ang": ["Ge–S 3.02"]}]}, "starts_in_the_search": 9459, "series": ["Ge(OH)₃ bound to a bridge or a halogen, in which what changes is the group that leaves", "Ge(OH)₃–SGeH₃ with each etchant"], "structures_ang": {"the separate cluster": ["O -0.268 1.751 0.794", "Ge 0.867 0.628 -0.005", "O 1.536 -0.147 1.457", "O 2.142 1.496 -0.912", "S -0.013 -0.709 -1.515", "Ge -1.829 -1.496 -0.367", "H -0.791 2.261 0.155", "H 2.178 -0.843 1.243", "H 2.699 2.042 -0.332", "H -1.344 -2.040 0.982", "H -2.348 -2.597 -1.298", "H -2.829 -0.345 -0.203"], "the reactants' complex": ["O -1.438 -2.125 0.838", "Ge -0.094 -1.190 0.146", "O 0.929 -0.769 1.554", "O -0.827 0.299 -0.533", "S 1.035 -2.355 -1.341", "Ge -0.047 -1.747 -3.262", "O -0.689 -0.207 3.675", "O -1.966 -0.498 3.069", "O 1.227 1.785 -1.573", "O 2.620 1.174 0.763", "O -2.309 1.572 1.416", "H -1.735 -1.681 1.668", "H 1.598 -0.066 1.319", "H -0.145 0.891 -0.939", "H -1.556 -1.900 -3.039", "H 0.348 -0.304 -3.600", "H 0.505 -2.752 -4.280", "H -0.044 -0.404 2.942", "H -1.769 1.205 0.674", "H 1.515 1.382 -2.409", "H 1.092 2.725 -1.777", "H 2.227 1.424 -0.104", "H 3.509 0.848 0.554", "H -2.150 0.327 2.529", "H -1.833 2.365 1.708"], "saddle 1": ["O 0.100 -0.379 -1.523", "Ge -0.933 0.307 -0.175", "O -2.466 -0.470 -0.949", "O -1.502 2.022 -0.411", "S -1.170 -0.783 1.779", "Ge -0.323 0.634 3.332", "O 1.186 2.242 -0.255", "O 0.689 1.156 0.572", "O 2.262 -1.636 -0.952", "O -1.737 -1.904 -3.082", "O 2.771 -0.274 0.969", "H -0.433 -0.904 -2.161", "H -3.235 -0.438 -0.361", "H -2.297 2.041 -0.966", "H -0.955 0.109 4.636", "H 1.207 0.522 3.408", "H -0.787 2.068 3.045", "H -2.013 -1.465 -3.901", "H 1.947 0.332 0.895", "H 1.398 -1.161 -1.238", "H 2.914 -1.497 -1.660", "H -2.247 -1.454 -2.363", "H 0.354 2.720 -0.455", "H 2.591 -1.017 0.016", "H 2.677 -0.771 1.799"], "intermediate 1": ["O 1.097 1.204 0.823", "Ge 0.229 -0.454 0.408", "O -1.398 0.340 0.690", "O 1.109 -0.392 -1.186", "S 1.212 -1.487 2.147", "Ge -0.088 -3.310 2.460", "O -0.139 -2.789 -1.201", "O -0.830 -1.989 -0.215", "O 0.557 3.075 -0.711", "O 1.144 1.734 -2.839", "O -1.991 2.736 -0.436", "H 0.900 1.485 1.729", "H -2.112 -0.283 0.476", "H 2.046 1.868 -3.170", "H -1.557 -2.895 2.623", "H 0.463 -3.899 3.772", "H 0.101 -4.316 1.312", "H 0.259 -3.508 -0.674", "H 0.930 -1.237 -1.641", "H 0.799 2.678 -1.618", "H -0.460 3.080 -0.661", "H 1.176 0.897 -2.303", "H 0.825 2.295 -0.020", "H -2.418 3.306 0.222", "H -1.853 1.862 0.015"], "saddle 2": ["O -0.506 0.248 -2.029", "Ge 0.423 1.234 -0.825", "O 0.241 3.018 -0.619", "O 1.447 0.336 0.377", "S -1.531 1.040 0.648", "Ge -0.646 1.451 2.722", "O 2.065 0.461 -2.959", "O 1.873 1.562 -2.037", "O 1.013 -2.169 1.387", "O -1.748 -2.196 -1.771", "O -1.626 -1.882 0.911", "H 0.111 0.069 -2.767", "H 0.861 3.485 -1.205", "H 2.378 0.384 0.101", "H -0.007 0.145 3.201", "H -1.847 1.863 3.583", "H 0.361 2.589 2.541", "H 2.687 -0.122 -2.488", "H -0.682 -2.103 1.137", "H 1.206 -1.260 1.051", "H 1.231 -2.141 2.331", "H -2.641 -2.131 -2.142", "H -1.345 -1.304 -1.904", "H -1.584 -0.438 0.798", "H -1.732 -2.139 -0.043"], "intermediate 2": ["O 1.103 1.303 0.150", "Ge -0.252 0.134 0.327", "O -1.287 0.222 1.785", "O -0.023 -1.428 -0.493", "S 1.372 -1.037 2.136", "Ge 2.216 0.750 3.311", "O -0.989 1.209 -2.095", "O -1.521 0.972 -0.767", "O -3.802 -0.546 -1.256", "O -1.653 -1.364 -2.742", "O 3.574 0.227 -0.586", "H 0.860 2.006 -0.477", "H -2.089 0.742 1.606", "H -0.576 -1.489 -1.309", "H 2.843 0.159 4.579", "H 0.991 1.615 3.613", "H 3.243 1.430 2.405", "H -1.193 0.355 -2.554", "H 2.458 -1.197 1.349", "H -3.074 0.050 -0.962", "H -4.012 -1.085 -0.479", "H -2.564 -1.312 -2.368", "H -1.698 -1.911 -3.540", "H 3.373 -0.424 -1.275", "H 2.703 0.618 -0.358"], "saddle 3": ["O -0.636 -0.023 -1.491", "Ge 0.408 1.126 -0.631", "O -0.005 2.862 -0.667", "O 1.094 0.484 0.897", "S -1.991 1.214 0.945", "Ge -1.201 1.540 3.056", "O 2.589 -0.024 -1.791", "O 1.911 1.257 -1.704", "O 0.462 -2.101 1.621", "O 0.831 -0.997 -3.650", "O -2.261 -2.150 1.281", "H -0.183 -0.367 -2.297", "H 0.678 3.362 -1.148", "H 2.064 0.558 0.887", "H -0.525 0.242 3.509", "H -2.402 1.893 3.947", "H -0.225 2.716 2.942", "H 2.116 -0.452 -2.548", "H -1.278 -2.198 1.368", "H 0.941 -2.682 1.011", "H 0.708 -1.186 1.346", "H 0.782 -1.947 -3.843", "H 0.761 -0.555 -4.511", "H -2.192 -0.123 1.091", "H -2.446 -2.451 0.379"], "the products' complex": ["O 1.528 -1.791 -0.945", "Ge 0.405 -1.164 0.246", "O 0.611 -2.238 1.636", "O -1.244 -1.121 -0.422", "S -3.558 -0.212 1.705", "Ge -2.125 0.560 3.301", "O 2.086 0.728 1.091", "O 0.703 0.576 0.671", "O 3.099 1.503 -1.244", "O -1.141 0.461 -2.733", "O 1.528 0.031 -2.947", "H 1.580 -1.196 -1.741", "H 0.060 -1.972 2.391", "H -1.934 -0.858 0.232", "H -2.922 0.764 4.597", "H -1.615 1.882 2.717", "H -1.005 -0.471 3.484", "H -1.360 1.376 -2.500", "H -3.762 -1.415 2.283", "H 2.545 1.044 -1.921", "H 2.968 2.450 -1.408", "H -1.294 -0.054 -1.908", "H 2.510 1.051 0.239", "H 0.558 0.247 -2.963", "H 1.779 -0.182 -3.859"], "saddle 4": ["O 1.097 -3.058 -0.865", "Ge 0.463 -1.408 -0.880", "O -1.161 -1.156 -0.181", "O 0.138 -0.985 -2.578", "S 0.539 -1.827 2.350", "Ge -0.029 0.137 3.203", "O 2.690 -0.642 0.557", "O 1.710 -0.162 -0.387", "O -1.726 1.417 -0.481", "O -1.431 1.243 -3.002", "O 0.569 2.284 0.197", "H 1.225 -3.401 0.036", "H -1.059 -1.395 0.775", "H -1.688 1.428 -1.516", "H -0.290 0.001 4.723", "H -1.316 0.692 2.549", "H 1.091 1.188 3.006", "H 2.111 -0.988 1.313", "H 0.935 -1.004 -3.133", "H -1.637 0.440 -0.258", "H -0.885 0.420 -2.980", "H -2.236 1.014 -3.494", "H -0.832 1.836 -0.162", "H 1.081 1.451 0.062", "H 0.640 2.474 1.147"]}, "run_times": ["search by a learned potential (OrbMol-v2) plus a model of solvation (25 atoms): 634 s on 32 vCPUs (AMD EPYC).", "convergence of saddles, with the descents to their ends, by B3LYP-D4 in C-PCM water, in PySCF, 8 runs (25 atoms): 543 to 1,352 s each on 8 vCPUs (AMD EPYC, Intel Xeon).", "relaxation of the lowest candidates by B3LYP-D4 in C-PCM water, in PySCF, 4 runs (25 atoms): 517 to 795 s each on 8 vCPUs (AMD EPYC).", "vibrations by B3LYP-D4 in C-PCM water, in PySCF, 9 runs (12 to 25 atoms): 142 to 1,359 s each on 16 vCPUs (AMD EPYC, Intel Xeon).", "def2-TZVPD single points in PySCF, in four functionals in SMD water, and in ωB97M-V also in C-PCM and a vacuum, 10 runs (25 atoms): 374 to 714 s each on 8 vCPUs (AMD EPYC, Intel Xeon).", "search by a learned potential (OrbMol-v2) plus a model of solvation, 2 runs (12 to 13 atoms): 49 to 121 s each on 16 vCPUs (AMD EPYC).", "relaxation of the lowest candidates by B3LYP-D4 in C-PCM water, in PySCF, 5 runs (4 to 13 atoms): 19 to 239 s each on 4 vCPUs (AMD EPYC).", "vibrations by B3LYP-D4 in C-PCM water, in PySCF, 4 runs (4 to 13 atoms): 13 to 184 s each on 4 vCPUs (AMD EPYC, Intel Xeon).", "search by a learned potential (OrbMol-v2) plus a model of solvation, 3 runs (4 to 10 atoms): 26 to 143 s each on 4 vCPUs (AMD EPYC).", "def2-TZVPD single points in PySCF, in four functionals in SMD water, and in ωB97M-V also in C-PCM and a vacuum, 5 runs (4 to 13 atoms): 22 to 189 s each on 4 vCPUs (AMD EPYC, Intel Xeon)."]}